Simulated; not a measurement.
{"formula": "Rh2MnSn", "space_group": "Fm-3m", "property": "vacancy", "of": {"defect": "Sn vacancy", "ends_as": "Mn on Sn's site beside a vacancy of Mn", "charge": 0}, "method": {"name": "r²SCAN supercell, relaxed in a fixed cell", "program": "dft", "known_error": "In 25 pure metals the vacancy's energy was 0.3 eV from the measured one on average and up to 1.1 eV off; no alloy or metallic compound was checked, and of magnetic compounds only two oxides, whose O vacancies were 0.3 and 0.9 eV too high."}, "notes": ["It is in a ferromagnetic supercell of 64 atoms that repeats every 10.8 Å.", "In the compound the chemical potential of Sn is at most its element's, and wherever it is lower, the vacancy costs less by as much.", "The values leave out spin–orbit coupling.", "The remaining notes are on the crystal's structure and ground state.", "r²SCAN can give a metal moments that are too large, or that the real one lacks, and can choose the wrong order."], "caution": "Some of these results are doubtful; see the notes after them.", "structure": {"cell": {"a": 6.253}, "sites": [["Rh", "8c", 0.25, 0.25, 0.25], ["Mn", "4a", 0, 0, 0], ["Sn", "4b", 0.5, 0.5, 0.5]], "relaxed_in": "r²SCAN", "starting_structure": "a measured one from the Crystallography Open Database"}, "values": {"formation_energy_with_its_atom_put_in_its_element_eV": 2.0, "the_same_with_no_atom_moved_eV": 3.17, "element_as": "grey Sn (space group Fd-3m)", "change_of_net_moment_muB": -3.3}, "ground_state": {"method": "r²SCAN", "program": "dft", "energy_above_hull_meV_per_atom": 0, "magnetic_order": "ferromagnetic"}, "notes_on_the_results": {"notes": ["The energy with no atom moved is rough, since it adds the gain by relaxing as found on the relaxation's coarser k-points.", "Relaxing moves the nearest atoms: 8 Rh by 0.03 Å inwards; 6 Mn by 0.03 to 3.11 Å inwards. One Mn atom moves into the empty site and leaves its own, so the defect is an antisite beside a vacancy of Mn. The distances that shorten by 0.4 Å or more, to under 3.6 Å, are 4 Mn–Rh from 5.18 to 2.70 Å, 4 Mn–Mn from 4.42 to 3.09 Å and 1 Mn–Mn from 6.25 to 3.12 Å.", "The final run's finer k-points raised the vacancy's energy by 0.12 eV, which is included. A learned potential (PET-OMat) gave DFT its first guess, and found no other low minimum by pushing the atoms around this vacancy. The potential also relaxed nearby atoms of other elements into the empty site. Only its lowest result was a further starting structure for DFT, with one Mn moved in from 3.1 Å away. That led to the lowest form. A form with the site still empty could persist behind a barrier, which wasn't calculated. Such a search can miss a still lower form. Also relaxed: the same site from its first guess, 0.97 eV higher (its largest move is Mn's 0.06 Å)."]}, "run_times": {"this_property": ["The learned potential PET-OMat, relaxations of a supercell with a vacancy (63 atoms, 1 defect position): 25 s on 16 vCPUs (Intel Xeon).", "r²SCAN relaxation in a fixed cell (63 atoms, 3×3×3 k-mesh, spin-polarised, 3 steps): 55 s on 16 vCPUs (Intel Xeon).", "r²SCAN single point, 3 runs (spin-polarised): from 10 s (4 atoms, 432 k-points) to 87 s (63 atoms, 3×3×3 k-mesh) on 4 vCPUs (Intel Xeon), summing to 1.8 min.", "r²SCAN single point (63 atoms, 6×6×6 k-mesh, spin-polarised): 71 s on 16 vCPUs (AMD EPYC).", "r²SCAN relaxation in a fixed cell, 2 runs (3×3×3 k-mesh, spin-polarised): 83 s (63 atoms, 3 steps) and 3.0 min (64 atoms, 4 steps) on 16 vCPUs (Intel Xeon).", "r²SCAN single point, 2 runs (63 atoms, 3×3×3 k-mesh, spin-polarised): 4.1 to 13 min each on 4 vCPUs (Intel Xeon).", "r²SCAN single point (63 atoms, 6×6×6 k-mesh, spin-polarised): 38 min on 16 vCPUs (Intel Xeon).", "Together these used 13 vCPU-hours.", "Its runs, timed or not, include those on the perfect crystal, but not any shared ones behind its element's energy.", "Besides those, the learned potential PET-OMat, relaxations with an atom of another element moved into the empty site: 5 min on 16 vCPUs (AMD EPYC), for 64 vacancies at once."]}}